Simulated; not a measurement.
{"formula": "Tb2Ni2Sn", "space_group": "Immm", "property": "Mössbauer parameters", "of": {"nucleus": "119Sn"}, "method": {"name": "r²SCAN", "program": "our DFT code", "known_error": "In our tests its isomer shifts missed 27 measured ones by 0.12 mm/s on average, and its splittings were typically a quarter off, and too large for tin(II)."}, "notes": ["The parameters are for atoms at rest. Velocities are for the γ ray of 23.87 keV. The splitting has the sign of eQVzz, for the excited level's tabulated quadrupole moment Q of −132 mb (Stone, IAEA, INDC(NDS)-0833, 2021).", "The isomer shift is against CaSnO₃ or SnO₂, from the density at the nucleus by a straight line that is fitted to the measured shifts of 27 sites. How well it ranks similar crystals hasn't been tested. Any hyperfine field from the 4f moments of Tb is left out.", "Spin–orbit coupling is left out, which can move the gradients at and beside Sn. In our tests it moved some heavy elements' by next to nothing, and Bi's in Bi₂Se₃ by over half.", "The remaining notes are on the crystal's structure and ground state.", "Tb is calculated as trivalent, with its 4f electrons held in the core, so their moment and levels are left out. Its PAW file is pslibrary's, regenerated with an added f projector that was set by agreement with VASP.", "The ground state's values with spin–orbit coupling are our DFT code's without it, plus the changes that VASP finds in r²SCAN, since our DFT code can't add it with our PAW files that hold 4f electrons in the core."], "values": {"sites": {"Sn": {"isomer_shift_mm_per_s": 1.56, "quadrupole_splitting_mm_per_s": -0.11, "Vzz_1e21_V_per_m2": 1.27, "asymmetry": 0.38, "Vzz_axis": "along c"}}}, "structure": {"cell": {"a": 4.27, "b": 5.601, "c": 8.283}, "sites": [["Tb", "4i", 0, 0, 0.2975], ["Ni", "4g", 0, 0.2882, 0], ["Sn", "2b", 0, 0.5, 0.5]], "relaxed_in": "r²SCAN", "starting_structure": "a calculated one from the Materials Project"}, "ground_state": {"method": "r²SCAN", "program": "our DFT code", "energy_above_hull_meV_per_atom": 12, "magnetic_order_without_4f_moments": "none"}, "notes_on_the_results": {"notes": ["By Löwdin's projections, Sn's valence shell holds 1.34 s and 3.29 p electrons, of which the p orbital along the axis of Vzz holds 1.12 electrons, and the two across it 1.09 each on average. These counts move charge from anions to cations, so they compare only between sites with like neighbours, and to about 0.03 electron. In our tests an imbalance of under 0.2 electron followed the gradient poorly. In a few test crystals an s electron was worth about +3.6 mm/s of shift, and a p electron −0.4."]}, "run_times": {"this_property": ["Our DFT code, r²SCAN single point with electric field gradients (5 atoms, 4,000 k-points): 27 s on 16 vCPUs (AMD EPYC).", "Our DFT code, r²SCAN single point with electric field gradients (5 atoms, 1,944 k-points): 33 s on 4 vCPUs (AMD EPYC).", "Our DFT code, r²SCAN single point (5 atoms, 864 k-points): 25 s on 4 vCPUs (AMD EPYC).", "Together these used 11 vCPU-minutes."]}}